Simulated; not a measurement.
{"material": "amorphous SiO₂/largely crystalline HfO₂ with an oxide layer of 75% B and 25% In", "family": "dipole layers between amorphous silica and largely crystalline hafnia", "design": {"dopant": "B", "codopant": "In", "share": 25}, "added_cations_1e14_per_cm2": {"B": 5.44, "In": 1.81}, "method": "Learned potentials made this structure. NEP89 quenched the two films, and PET-MAD relaxed them, and then, with every mass set to 25 u, melted the middle of the stack at 5000 K, held it at 3200 K for 4.5 ps, cooled it to 1400 K in 9 ps and then to 100 K, and relaxed it. r²SCAN at 500 eV (PAW, Γ point, dipole correction) then relaxed it for up to 12 steps, towards 0.12 eV/Å. Atoms tagged 0 stayed where the potentials put them, and those tagged 2 moved as one body. The undoped stacks' and crystalline oxides' values were calculated beforehand in the DFT code, with the same PAW files. A threshold shift is the vacuum step of a blank, which is the same stack with a layer of HfO₂, less this stack's.", "check_against_measurements": "This method missed its check: for six elements, differences between mean shifts were 0.32 V off, where 0.25 was allowed and predicting no change gives 0.44. That supports a large change's direction, and not its size. The other quantities are unchecked. No measured shift was compared for B. No measured shift was compared for In.", "limits": "There is no silicon channel, gate metal or fixed charge, and the layer was put at the interface by hand. The potentials have no explicit long-range electrostatics. PET-MAD's energies favour large dipoles more than r²SCAN's do, so it probably exaggerates differences between layers. The slab's free faces can set its gap. The melt's height is fixed by an assumed volume for each oxide, which the added thickness mostly repeats.", "note": "This is one small glass. Its step scatters from glass to glass by 0.6 to 1.2 V, depending on the layer, so only the mean of many is a prediction. A state's shares are as the DFT code divides it among the atoms, and another division would give other shares.", "zero_of_the_shifts": "The blank only adds HfO₂ to HfO₂, which should shift nothing, yet its vacuum step lies 0.26 ± 0.05 V from that of the stack with no layer, for an unknown cause. So the zero of these shifts is unsure by about that much, and those from the blank were mostly more negative than the measured ones. This layer's mean shift is negative from the blank and positive from the stack with no layer, so the calculation doesn't show which way it moves a threshold.", "threshold_shift_of_all_cells_V": {"mean": -0.153, "standard_error": 0.076, "cells": 126, "mean_from_the_stack_with_no_layer": 0.111}, "r2SCAN": {"vacuum_step_hafnia_less_silica_eV": -1.614, "slab_gap_eV": 3.546, "highest_filled_state_shares": {"Si": 0.0, "O": 0.94, "Hf": 0.06, "B": 0.0, "In": 0.0}, "lowest_empty_state_shares": {"Si": 0.0, "O": 0.43, "Hf": 0.57, "B": 0.0, "In": 0.0}, "threshold_shift_V": 0.454, "largest_force_left_eV_per_angstrom": 0.103, "dopants": {"B": {"effective_coordination_number": 3.06, "oxygen_bond_angstrom": 1.381, "share_of_its_oxygens_on_Si": 0.38, "share_of_its_oxygens_on_Hf": 0.56}, "In": {"effective_coordination_number": 5.39, "oxygen_bond_angstrom": 2.144, "share_of_its_oxygens_on_Si": 0.08, "share_of_its_oxygens_on_Hf": 0.83}}, "Si_O_Si_bridges": 44, "oxygens_on_one_Si": 8, "O_O_bonds": 0}, "structure_from_the_learned_potentials": {"cell_angstrom": [10.5, 10.5, 29.0], "elements": "Si Si O O Si O Si O Si Si O O O O O O Si O O Si O O Si O O O O O Si O O O O Si O O Si Si O O Si O Si Si O O Si Si O O O O O O Si O O O O O O O Si O O Si O Si Si O O Si O O O O O O Hf O Hf O O O Hf O O O O O O O Hf O O Hf O O O Hf O Hf Hf Hf Hf O Hf O Hf Hf O Hf O O O O O Hf O O Hf Hf O O Hf Hf O O O O O O O O O Hf Hf O O O Hf O Hf Hf B O B In O O O B O O O O B O O B O O In B", "tags": "01010000111000011101111001001111111001100001110001010110001110011110111022211112211121111122122211112122122121122121211221212111121112221121111211111111111111111111", "positions_angstrom": [[4.026, 0.804, 6.309], [7.02, 6.36, 14.172], [7.85, 9.579, 5.463], [7.738, 6.837, 10.129], [6.425, 9.243, 6.221], [7.815, 1.216, 8.677], [9.622, 6.257, 6.138], [5.628, 2.714, 8.957], [4.702, 7.965, 10.73], [2.71, 2.625, 10.654], [1.42, 5.577, 11.776], [0.784, 2.546, 5.618], [5.471, 4.987, 5.67], [0.204, 5.222, 5.438], [9.85, 6.064, 7.757], [5.317, 7.616, 9.274], [6.726, 1.841, 9.833], [1.809, 10.165, 9.893], [6.724, 6.075, 7.73], [6.431, 6.44, 9.235], [10.358, 4.481, 9.933], [3.613, 3.93, 10.367], [0.487, 4.312, 11.433], [9.876, 7.841, 5.792], [8.093, 5.905, 5.629], [4.115, 9.448, 10.804], [2.8, 4.302, 5.558], [1.184, 4.244, 7.631], [7.526, 7.365, 11.651], [5.923, 0.655, 10.646], [1.548, 6.335, 9.26], [2.267, 2.1, 9.208], [0.975, 5.796, 15.934], [4.765, 4.063, 9.244], [5.779, 5.127, 9.898], [3.598, 0.368, 7.843], [8.024, 10.09, 8.587], [1.921, 6.751, 10.797], [5.966, 7.842, 11.742], [4.524, 2.376, 6.153], [1.084, 0.961, 5.922], [5.212, 10.276, 5.837], [9.383, 9.387, 6.033], [8.84, 9.946, 11.619], [6.067, 1.983, 13.596], [3.597, 1.537, 11.417], [1.238, 4.073, 6.019], [2.177, 0.593, 8.632], [4.113, 4.438, 7.81], [4.587, 10.426, 13.154], [6.049, 7.687, 5.822], [3.504, 6.937, 11.02], [2.629, 0.649, 5.441], [8.295, 9.678, 10.105], [7.439, 2.036, 12.732], [6.734, 9.429, 7.823], [9.28, 9.691, 7.638], [1.032, 0.646, 7.509], [7.366, 2.62, 11.155], [1.413, 2.985, 11.534], [1.124, 8.08, 11.208], [10.432, 10.447, 5.34], [4.257, 4.004, 6.253], [8.042, 0.526, 12.511], [6.12, 5.097, 14.35], [1.352, 9.665, 11.4], [10.391, 10.34, 11.634], [0.467, 5.274, 8.651], [4.608, 0.3, 11.544], [8.544, 8.478, 12.232], [2.223, 9.97, 12.715], [6.55, 6.152, 6.136], [5.359, 9.658, 22.848], [7.825, 8.239, 21.505], [2.809, 9.782, 22.961], [9.179, 2.799, 19.198], [9.311, 7.588, 16.99], [0.037, 1.01, 20.916], [7.674, 2.903, 17.762], [10.332, 9.809, 23.004], [9.661, 1.235, 22.651], [3.773, 1.084, 17.244], [0.079, 8.066, 20.909], [8.164, 6.468, 15.389], [9.428, 4.572, 22.518], [3.945, 9.785, 18.871], [8.826, 1.292, 17.248], [10.183, 4.002, 14.873], [8.785, 4.574, 17.416], [0.128, 4.651, 20.896], [2.92, 6.439, 22.889], [7.849, 4.387, 21.334], [5.109, 1.248, 18.846], [0.424, 2.898, 22.798], [8.294, 6.265, 22.979], [6.58, 9.843, 21.278], [6.216, 1.521, 17.076], [6.304, 7.84, 14.378], [5.224, 4.867, 20.895], [2.522, 2.717, 17.454], [5.388, 1.183, 21.042], [5.163, 8.186, 18.73], [4.064, 8.121, 22.4], [1.754, 2.894, 21.272], [10.4, 8.093, 18.742], [2.577, 8.148, 20.985], [1.465, 9.845, 21.355], [8.455, 2.826, 13.754], [4.116, 0.935, 22.652], [10.283, 1.054, 18.731], [3.991, 6.593, 18.646], [9.486, 7.914, 22.556], [0.234, 6.324, 22.86], [5.316, 8.182, 20.754], [2.654, 4.686, 21.044], [6.474, 10.123, 19.224], [5.641, 1.625, 23.66], [4.91, 4.658, 18.902], [1.238, 6.208, 18.98], [8.511, 2.844, 23.36], [6.79, 6.213, 21.462], [10.322, 4.496, 18.822], [7.9, 0.755, 21.93], [1.208, 1.037, 17.27], [4.183, 4.822, 22.554], [7.728, 6.277, 17.772], [6.702, 8.091, 17.427], [3.627, 6.449, 15.421], [9.175, 6.387, 19.192], [3.34, 2.899, 22.723], [1.232, 9.86, 19.251], [1.301, 8.27, 17.277], [3.123, 0.08, 14.967], [5.412, 6.651, 22.836], [2.594, 1.03, 21.131], [1.547, 6.349, 21.291], [4.872, 1.121, 15.022], [9.225, 9.725, 18.705], [5.872, 4.178, 23.34], [3.838, 2.863, 19.074], [2.509, 9.955, 17.43], [1.248, 2.847, 19.226], [2.418, 6.544, 17.196], [6.701, 2.692, 22.42], [9.511, 3.686, 13.726], [9.834, 4.202, 12.517], [6.878, 8.932, 14.932], [7.585, 10.114, 17.285], [6.271, 10.034, 15.406], [3.731, 8.406, 16.569], [3.335, 4.623, 17.371], [0.442, 4.563, 15.859], [6.496, 6.322, 19.362], [8.278, 8.887, 15.291], [3.467, 8.409, 14.086], [3.797, 2.828, 15.475], [3.699, 7.826, 15.257], [6.186, 4.719, 17.272], [7.729, 6.195, 12.744], [8.704, 7.679, 15.799], [6.357, 2.946, 19.248], [0.727, 3.765, 16.99], [4.668, 4.642, 15.59], [3.23, 9.802, 13.739]]}, "structure_after_r2SCAN": {"cell_angstrom": [10.5, 10.5, 29.0], "elements": "Si Si O O Si O Si O Si Si O O O O O O Si O O Si O O Si O O O O O Si O O O O Si O O Si Si O O Si O Si Si O O Si Si O O O O O O Si O O O O O O O Si O O Si O Si Si O O Si O O O O O O Hf O Hf O O O Hf O O O O O O O Hf O O Hf O O O Hf O Hf Hf Hf Hf O Hf O Hf Hf O Hf O O O O O Hf O O Hf Hf O O Hf Hf O O O O O O O O O Hf Hf O O O Hf O Hf Hf B O B In O O O B O O O O B O O B O O In B", "tags": "01010000111000011101111001001111111001100001110001010110001110011110111022211112211121111122122211112122122121122121211221212111121112221121111211111111111111111111", "positions_angstrom": [[4.026, 0.804, 6.309], [6.97, 5.95, 13.814], [7.85, 9.579, 5.463], [7.689, 6.959, 9.961], [6.425, 9.243, 6.221], [7.815, 1.216, 8.677], [9.622, 6.257, 6.138], [5.628, 2.714, 8.957], [4.609, 7.921, 10.661], [2.724, 2.6, 10.67], [1.277, 5.55, 11.797], [0.784, 2.546, 5.618], [5.471, 4.987, 5.67], [0.204, 5.222, 5.438], [9.85, 6.064, 7.757], [5.16, 7.544, 9.191], [6.697, 1.805, 9.808], [1.743, 10.156, 9.866], [6.724, 6.075, 7.73], [6.356, 6.453, 9.191], [10.338, 4.439, 9.884], [3.638, 3.897, 10.394], [0.427, 4.242, 11.384], [9.876, 7.841, 5.792], [8.093, 5.905, 5.629], [4.036, 9.411, 10.66], [2.8, 4.302, 5.558], [1.184, 4.244, 7.631], [7.478, 7.366, 11.505], [5.875, 0.598, 10.576], [1.574, 6.278, 9.273], [2.284, 2.089, 9.221], [1.055, 5.428, 15.536], [4.765, 4.058, 9.245], [5.772, 5.132, 9.902], [3.598, 0.368, 7.843], [8.024, 10.09, 8.587], [1.852, 6.699, 10.82], [5.923, 7.859, 11.623], [4.524, 2.376, 6.153], [1.084, 0.961, 5.922], [5.212, 10.276, 5.837], [9.383, 9.387, 6.033], [8.81, 9.888, 11.614], [5.984, 1.802, 13.543], [3.568, 1.476, 11.44], [1.238, 4.073, 6.019], [2.177, 0.593, 8.632], [4.113, 4.438, 7.81], [4.542, 10.205, 13.029], [6.049, 7.687, 5.822], [3.429, 6.907, 11.063], [2.629, 0.649, 5.441], [8.283, 9.669, 10.099], [7.352, 1.925, 12.696], [6.734, 9.429, 7.823], [9.28, 9.691, 7.638], [1.032, 0.646, 7.509], [7.303, 2.547, 11.154], [1.422, 2.973, 11.533], [0.997, 8.022, 11.113], [10.432, 10.447, 5.34], [4.257, 4.004, 6.253], [7.983, 0.433, 12.5], [6.102, 4.658, 13.844], [1.278, 9.59, 11.332], [10.353, 10.3, 11.651], [0.467, 5.274, 8.651], [4.56, 0.214, 11.455], [8.501, 8.406, 12.188], [2.179, 9.781, 12.642], [6.55, 6.152, 6.136], [5.381, 9.204, 22.42], [7.847, 7.785, 21.077], [2.832, 9.327, 22.533], [9.216, 2.355, 18.746], [9.387, 7.119, 16.552], [0.052, 0.577, 20.491], [7.736, 2.468, 17.299], [10.354, 9.355, 22.576], [9.683, 0.781, 22.223], [3.835, 0.708, 16.905], [0.096, 7.604, 20.483], [8.156, 6.006, 14.996], [9.45, 4.118, 22.09], [3.97, 9.348, 18.413], [8.86, 0.834, 16.82], [10.373, 3.557, 14.54], [8.843, 4.137, 16.981], [0.152, 4.206, 20.477], [2.943, 5.985, 22.46], [7.871, 3.933, 20.906], [5.164, 0.848, 18.47], [0.447, 2.444, 22.369], [8.316, 5.81, 22.551], [6.603, 9.389, 20.85], [6.227, 1.143, 16.637], [6.192, 7.362, 14.19], [5.261, 4.387, 20.479], [2.563, 2.317, 17.098], [5.411, 0.728, 20.614], [5.169, 7.758, 18.288], [4.086, 7.667, 21.971], [1.776, 2.44, 20.844], [10.458, 7.65, 18.308], [2.599, 7.694, 20.557], [1.488, 9.39, 20.926], [8.35, 2.705, 13.735], [4.138, 0.481, 22.224], [10.335, 0.606, 18.306], [4.02, 6.151, 18.297], [9.508, 7.46, 22.128], [0.256, 5.87, 22.432], [5.334, 7.742, 20.316], [2.676, 4.232, 20.616], [6.504, 9.698, 18.791], [5.664, 1.171, 23.232], [4.971, 4.238, 18.476], [1.271, 5.78, 18.564], [8.534, 2.39, 22.932], [6.812, 5.759, 21.033], [10.345, 4.073, 18.418], [7.922, 0.3, 21.502], [1.259, 0.629, 16.871], [4.206, 4.368, 22.125], [7.766, 5.818, 17.358], [6.763, 7.629, 17.062], [3.672, 5.994, 14.967], [9.206, 5.947, 18.776], [3.362, 2.445, 22.294], [1.232, 9.421, 18.842], [1.388, 7.846, 16.869], [3.094, -0.408, 14.876], [5.435, 6.197, 22.407], [2.616, 0.576, 20.702], [1.57, 5.894, 20.862], [4.863, 0.753, 14.886], [9.265, 9.268, 18.268], [5.894, 3.723, 22.911], [3.884, 2.457, 18.713], [2.569, 9.536, 16.925], [1.266, 2.396, 18.83], [2.505, 6.12, 16.8], [6.723, 2.238, 21.992], [9.484, 3.427, 13.538], [9.669, 3.98, 12.32], [6.808, 8.464, 14.676], [7.645, 9.652, 16.896], [6.228, 9.579, 15.14], [3.843, 7.891, 16.2], [3.422, 4.206, 16.972], [0.564, 4.188, 15.509], [6.528, 5.821, 18.94], [8.227, 8.422, 14.945], [3.487, 8.052, 13.747], [3.664, 2.416, 15.12], [3.78, 7.368, 14.86], [6.227, 4.287, 16.808], [7.689, 6.046, 12.399], [8.712, 7.218, 15.402], [6.428, 2.504, 18.805], [0.829, 3.42, 16.656], [4.685, 4.158, 15.116], [3.204, 9.458, 13.575]]}, "run_times": ["melt and quench of 2 cells with the learned potential PET-MAD, 64 runs (164 atoms): 2,029 to 5,369 s each on 4 vCPUs (AMD EPYC, Intel Xeon).", "r²SCAN relaxation, 127 runs (164 atoms): 110 to 740 s each on 16 vCPUs (AMD EPYC, Intel Xeon).", "HSE06 single point, 4 runs (164 atoms): 589 to 679 s each on 16 vCPUs (AMD EPYC)."]}